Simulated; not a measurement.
{"fragment": "SiF2I2", "formula": "SiF2I2", "face": "tetragonal MoSi₂(110)", "about": "Part of a network of reactions for the thermal atomic layer deposition of MoSi2 on itself. The slab was cut from the crystal at rev-vdW-DF2's lattice (a = 3.215, c = 7.867 Å), and is 6.8 Å thick, with its lowest 50% of atoms held and Mo and Si outermost. In rev-vdW-DF2 its surface energy is 8% above that of the lowest face that was tried, (112), at chemical potentials midway between those of the film's equilibria with its two neighbouring solids. In rev-vdW-DF2's tests of this slab with Cl, CO and an adatom, a finer k-mesh than the energies' moved an energy of adsorption by up to 0.005 eV (0.2%), a wider cell (where the site was the same) by 0.007 eV (0.3%), and more held layers by 0.04 eV (2.1%), where the percentages are of those energies' mean size. The film is taken to be this form of the crystal, though it may grow in another, or be amorphous.", "method": "Plane-wave PAW DFT. rev-vdW-DF2 made the structures and vibrations, from starts that learned potentials proposed, and r²SCAN+rVV10, optB88-vdW and RPBE are single points on those structures. optB88-vdW is close kin to rev-vdW-DF2, so their agreement shows little, and RPBE has no dispersion, so it binds large fragments too weakly. A star marks what is adsorbed. Each fragment is alone in its cell on a clean face, where a film that grows is crowded and rough. Energies are electronic, with no zero-point energy unless they say so. The slab is Mo28Si56, with its lowest 42 atoms held, in a cell of 1.25 nm² by 25 Å, with a dipole correction. Its k-mesh is 2×2 shifted for structures and 3×3 for energies, which are extrapolated from a Gaussian smearing of 0.2 eV. Each energy had a search for lower electronic states. rev-vdW-DF2's also tested for a magnet, and the other methods have spin only where it found one. Free molecules and solids were relaxed in rev-vdW-DF2 too, in cells and meshes of their own, and each method has one cutoff for them and the slab. Atoms count as bonded within 1.22 times the sum of their covalent radii plus 0.1 Å, and hollows of different stacking aren't told apart. Wavenumbers are with the slab held still, so by the reduced mass the stretch of a bond to one of its atoms is too low, by up to about half where that atom is much the lighter.", "search": "The learned potential PET-MAD relaxed 112 starts, which were made by bringing the free molecule down onto the face, and as that could put its centre on the slab, 72 more that were docked. It then tried 96 changes to the lowest. Another learned potential relaxed 144 more starts. DFT relaxed 3 of the proposed structures.", "known_errors": ["Against 9 binding energies of H, O and small molecules on Ru, Rh and Ir, derived from measurements, the mean absolute error was 0.33 eV (29% of the mean size) in rev-vdW-DF2, 0.49 (43%) in r²SCAN+rVV10, 0.33 (29%) in optB88-vdW and 0.29 (25%) in RPBE. In rev-vdW-DF2, all of them were too strong. RPBE's error is mostly that of NH₃ and two alkanes, which it binds too weakly or not at all. In rev-vdW-DF2, 7 differences between them of over 0.2 eV (0.61 on average) were 25% off, and 100% had the right sign. So rev-vdW-DF2 missed our pass mark (0.2 eV and 25%, with differences under 50% off and 85% right in sign). Trends between faces are barely tested. No measured case had a halogen, a precursor or a large ligand, or was on Mo or a compound.", "A random 75 early fragments were searched again, about three times as hard and from another seed. In rev-vdW-DF2 that found a state over 0.1 eV lower (3% of a mean formation energy) in 6 of them, by at most 0.8 eV. The larger ones among them had had about 50 to 65 starts on PET-MAD, where later ones have 112."], "first_starts_that_became_something_else_on_PET-MAD": {"SiF2I* + I*": 1}, "adsorption_energy_eV": {"reaction": "SiF2I2(g) → SiF2I2*", "rev-vdW-DF2": -2.17, "r²SCAN+rVV10": -2.1, "optB88-vdW": -2.19, "RPBE": -0.75, "range": "1.44 eV, 80% of their mean size (0.09 eV without RPBE)", "signs": "agree"}, "formation_energy_eV": {"reaction": "2 HF(g) + SiH4(g) + 2 HI(g) → SiF2I2* + 4 H2(g)", "rev-vdW-DF2": -5.93, "r²SCAN+rVV10": -6.09, "optB88-vdW": -6.09, "RPBE": -4.12, "range": "1.97 eV, 35% of their mean size (0.16 eV without RPBE)", "signs": "agree"}, "desorption": {"about": "Whole, by detailed balance with an ideal gas, assuming that every collision sticks with no barrier, on 15 sites a nm². It may react sooner. The adsorbate's atoms vibrate harmonically on a rigid slab, with imaginary modes and those under 50 cm⁻¹ raised to that, which understates the entropy of what is loosely bound.", "°C": [200, 300, 400], "rev-vdW-DF2_zero_point_change_on_adsorbing_eV": -0.01, "free_energy_of_adsorption_at_10_Pa_eV": {"rev-vdW-DF2": [-0.85, -0.59, -0.33], "r²SCAN+rVV10": [-0.78, -0.52, -0.26], "optB88-vdW": [-0.87, -0.61, -0.35], "RPBE": [0.56, 0.83, 1.09]}, "log10_rate_constant_per_s": {"rev-vdW-DF2": [-5.4, -1.5, 1.1], "r²SCAN+rVV10": [-4.7, -0.9, 1.7], "optB88-vdW": [-5.7, -1.8, 1.0], "RPBE": [9.7, 10.9, 11.7], "range": [15.4, 12.7, 10.7], "range_without_RPBE": [1.0, 0.9, 0.7]}}, "in_rev-vdW-DF2": {"bonded": "Si to 1 Si; F to 1 Mo; I to 1 Mo (×2)", "bonds_to_the_slab_Å": {"Si2–Si(s)": [2.48], "F3–Mo(s)": [2.38], "I4–Mo(s)": [2.85], "I5–Mo(s)": [2.84]}, "own_bonds_Å": {"F1–Si2": 1.62, "Si2–F3": 1.71, "Si2–I4": 2.77, "Si2–I5": 2.77}, "bader_charge_e": -0.69, "bader_charges_e": {"F1": -0.85, "Si2": 1.72, "F3": -0.85, "I4": -0.35, "I5": -0.35}, "work_function_eV": {"clean": 4.45, "with_it": 4.97}, "d_band_centre_of_the_bonded_atoms_when_clean_eV": -0.11, "largest_move_of_a_slab_atom_Å": 0.16, "wavenumbers_cm-1": "28 34 55 65 72 105 109 118 158 168 216 271 377 570 805", "poses_and_their_eV_above_it_on_the_structures_mesh": [["Si to 1 Si; F to 1 Mo; I to 1 Mo (×2)", 0.0], ["Si to 1 Mo; I to 1 Mo and 1 Si; I to 1 Mo", 0.08], ["Si to 1 Si; I to 1 Mo (×2)", 0.1]], "structure_Å": "F1 0.00 0.00 4.19; Si2 -0.13 -0.14 2.58; F3 0.92 1.18 2.29; I4 -2.88 0.21 2.78; I5 0.59 -2.80 2.76; Si(s) -0.48 -0.54 0.16; Mo(s) 1.23 1.49 -0.05; Mo(s) -3.09 -0.01 -0.06; Mo(s) 0.38 -3.03 -0.06"}, "run_times": ["a search for a fragment's poses with the learned potential PET-MAD (89 atoms): 1,762 s on 16 vCPUs (Intel Xeon).", "relaxations with a learned potential, and not DFT (89 atoms): 28 s on one shared H100.", "rev-vdW-DF2 relaxation of a slab, 4 runs (84 to 89 atoms): 23 to 95 s each on 16 vCPUs (AMD EPYC, Intel Xeon).", "rev-vdW-DF2 single point on a slab, with a search for lower electronic states, 4 runs (84 to 89 atoms): 23 to 391 s each on 16 vCPUs (AMD EPYC, Intel Xeon).", "r²SCAN+rVV10 single point on a slab, with a search for lower electronic states, 2 runs (84 to 89 atoms): 89 to 172 s each on 16 vCPUs (AMD EPYC).", "optB88-vdW single point on a slab, with a search for lower electronic states, 2 runs (84 to 89 atoms): 34 to 47 s each on 16 vCPUs (AMD EPYC).", "RPBE single point on a slab, with a search for lower electronic states, 2 runs (84 to 89 atoms): 37 to 38 s each on 16 vCPUs (AMD EPYC).", "rev-vdW-DF2 force constants of an adsorbate by finite differences in the DFT code (89 atoms): 684 s on 16 vCPUs (Intel Xeon)."]}